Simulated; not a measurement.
{"formula": "MgAu8Sn2", "space_group": "Immm", "property": "plasma frequency and Fermi velocity", "method": {"name": "r²SCAN", "program": "The DFT code and BoltzTraP2 26.3.1", "known_error": "In our tests on 28 metals, its plasma frequencies missed the measured ones by 13% in the median and were mostly too high, most of all in the magnets Fe and FeSn, at 1.7 and 2.6 times the measured."}, "notes": ["BoltzTraP2 interpolated the bands from 3194 irreducible k-points. The sums over the Fermi surface are at 300 K, without spin–orbit coupling. The plasma frequency is Drude's, unscreened. All electrons are taken to have one mean free path λ, which isn't calculated. Correlations that make electrons heavier are left out."], "values": {"plasma_frequency_eV": 5.55, "rms_fermi_velocity_1e5_m_per_s": 8.89, "resistivity_times_mean_free_path_1e-16_ohm_m2": 15.0, "lowest_plasma_frequency_eV": 5.06, "highest_plasma_frequency_eV": 6.12, "resistivity_times_mean_free_path_along_best_axis_1e-16_ohm_m2": 12.8, "resistivity_times_mean_free_path_along_worst_axis_1e-16_ohm_m2": 16.8}, "structure": {"cell": {"a": 4.07, "b": 8.527, "c": 12.214}, "sites": [["Mg", "2a", 0, 0, 0], ["Au", "4h", 0, 0.2638, 0.5], ["Au", "4j", 0.5, 0, 0.1716], ["Au", "8l", 0, 0.2496, 0.1616], ["Sn", "4i", 0, 0, 0.3522]], "relaxed_in": "r²SCAN", "starting_structure": "a calculated one from the Alexandria database"}, "ground_state": {"method": "r²SCAN", "program": "dft", "energy_above_hull_meV_per_atom": 43, "magnetic_order": "none"}, "notes_on_the_results": {"notes": ["The plasma frequency is 6.12 eV along a, 5.43 along b and 5.06 along c, with a root mean square of 5.55. On their own k-mesh, these sums have 0.29 states per eV and atom at the Fermi level.", "The resistivity times λ is 12.8 × 10⁻¹⁶ Ω m² along a, 16.1 along b and 16.8 along c, with a harmonic mean of 15.0."]}, "run_times": {"this_property": ["r²SCAN single point with band energies, 13 runs (11 atoms, 288 k-points): from 12 s (bands at 76 k-points) to 42 s (bands at 799 k-points) on 16 vCPUs (AMD EPYC), summing to 6.2 min.", "BoltzTraP2, band interpolation and Boltzmann transport, 4 runs (11 atoms, 6 bands): from 7 s (76 irreducible k-points) to 13 s (1,151 irreducible k-points) on 4 vCPUs (Intel Xeon), summing to 40 s.", "BoltzTraP2, band interpolation and Boltzmann transport (11 atoms, 6 bands, 3,194 irreducible k-points): 36 s on 32 vCPUs (Intel Xeon).", "Together these used 2.0 vCPU-hours."]}}